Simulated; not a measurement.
{"formula": "HgS0.881Te0.119", "space_group": "P3_221", "property": "random alloy", "of": {"alloy": "HgS1-xTex", "x": 0.119}, "method": {"name": "r²SCAN+rVV10 on a special quasirandom cell of 84 atoms, at 0 K and without the entropy of mixing; the gap is HSE06's without spin–orbit coupling, self-consistent on one k-point, plus what a dense mesh adds in the end members, and with degenerate band edges averaged", "program": "The DFT code, and icet 4.0 for the arrangement", "known_error": "In our tests on 150 semiconductors to which it gave 1 to 4 eV, HSE06 missed the measured gap by 0.3 eV on average, and was up to about 1 eV too narrow in ionic ones."}, "notes": ["The distances are means over each shared site's 2 nearest atoms.", "Coordinates of k are in the reciprocal axes of the conventional cell."], "caution": "Some of these results are doubtful; see the notes after them.", "values": {"band_gap_eV": 1.91, "band_gap_with_spin_orbit_eV": 1.89, "gap_type": null, "bowing_at_this_x_eV": null, "end_members_gaps_in_this_structure_eV": {"HgS": 2.21, "HgTe": 0.96}, "mixing_energy_meV_per_atom": 12.6, "interaction_parameter_eV_per_shared_site": 0.24, "formation_energy_eV_per_atom": -0.218, "density_g_per_cm3": 8.16, "volume_Å3_per_atom": 24.84, "volume_above_vegards_law_percent": 1.0, "mean_nearest_neighbour_distances_Å": {"Hg–S": 2.39, "Hg–Te": 2.65}}, "structure": {"cell": {"a": 4.231, "c": 9.615}, "sites": [["Hg", "3a", 0.2791, 0, "2/3"], [{"S": 0.881, "Te": 0.119}, "3b", 0.506, 0, "1/6"]], "relaxed_in": "r²SCAN+rVV10", "starting_structure": "one between the relaxed HgS and HgTe, both begun in the structure of HgS, which is a measured one from the Crystallography Open Database"}, "ground_state": {"method": "r²SCAN+rVV10", "program": "dft", "energy_above_hull_meV_per_atom": 13}, "notes_on_the_results": {"notes": ["The valence top has only 46% of its weight near k = (0.09, 0, 0.37), unlike an end member's, so the gap counts as neither direct nor indirect. It may be narrower in a larger cell.", "The gap with spin–orbit coupling is HSE06's, less the 0.02 eV that the coupling takes from r²SCAN+rVV10's gap in this cell.", "The bowing has no value, since a band edge is unlike the end members'. Taken as they stand, the gaps would give 1.57 eV.", "That figure is of the gap from near k = (0.09, 0, 0.37) to Γ, which is 2.21 eV in HgS and 1.09 in HgTe.", "The structure is the supercell's average, in HgS's symmetry, and the atoms lie up to 0.25 Å from its sites. A learned potential took the relaxation's first steps, and DFT finished it.", "The formation energy is relative to solid Hg, orthorhombic S₈ and trigonal Te."]}, "run_times": {"this_property": ["r²SCAN+rVV10 single point, 2 runs (6 atoms): 3 s (50 k-points) and 11 s (81 k-points, spin-polarised) on 4 vCPUs.", "r²SCAN+rVV10 relaxation (6 atoms, 81 k-points, 7 steps): 7 s on 4 vCPUs (AMD EPYC 9R45).", "r²SCAN+rVV10 relaxation (6 atoms, 300 k-points, 4 steps): 8 s on 16 vCPUs (Intel Xeon).", "r²SCAN+rVV10 single point with band energies, 3 runs (6 atoms, 72 k-points): from 4 s (bands at 20 k-points) to 17 s (bands at 69 k-points) on 4 vCPUs, summing to 25 s.", "r²SCAN+rVV10+SOC single point with band energies (6 atoms, 50 k-points, bands at 10 k-points): 6 s on 4 vCPUs (AMD EPYC).", "The learned potential PET-MAD, first guess at the structure, which DFT may not use (6 atoms): 12 s on 4 vCPUs (AMD EPYC).", "r²SCAN+rVV10 single point, 4 runs (6 atoms): from 10 s (75 k-points, spin-polarised) to 15 s (112 k-points) on 4 vCPUs (AMD EPYC), summing to 46 s.", "r²SCAN+rVV10 relaxation, 2 runs (6 atoms): 16 s (75 k-points, 7 steps) and 18 s (144 k-points, 6 steps) on 4 vCPUs (AMD EPYC).", "r²SCAN+rVV10 relaxation, 2 runs: 7 s (6 atoms, 243 k-points, 2 steps) and 2.7 min (84 atoms, 2×2×2 k-mesh, 7 steps) on 16 vCPUs (AMD EPYC).", "r²SCAN+rVV10 single point with band energies, 6 runs (6 atoms): from 6 s (14 k-points, bands at 6 k-points) to 25 s (144 k-points, bands at 113 k-points) on 4 vCPUs (AMD EPYC), summing to 71 s.", "r²SCAN+rVV10 single point with band energies (84 atoms, 1 k-point, bands at 7 k-points): 47 s on 16 vCPUs (AMD EPYC).", "The learned potential PET-MAD, relaxations of the shaken end members, with the choice of their supercell (84 atoms): 64 s on 4 vCPUs (AMD EPYC).", "HSE06 single point with band energies, 4 runs (6 atoms, bands at 6 k-points): from 22 s (14 k-points) to 48 s (108 k-points) on 16 vCPUs (AMD EPYC), summing to 2.2 min.", "icet and the learned potential PET-MAD, search for a special quasirandom structure, and its relaxation to start DFT from (84 atoms): 60 s on 4 vCPUs (AMD EPYC).", "r²SCAN+rVV10+SOC single point with band energies, 2 runs (6 atoms, 14 k-points, bands at 6 k-points): 12 to 19 s each on 4 vCPUs (AMD EPYC).", "r²SCAN+rVV10+SOC single point with band energies (84 atoms, 1 k-point, bands at 2 k-points): 2.3 min on 16 vCPUs (AMD EPYC).", "HSE06 single point with unfolded bands (84 atoms, 1 k-point, bands at 4 k-points): 28 min on 32 vCPUs (AMD EPYC).", "Together these used 18 vCPU-hours.", "Of these, the runs added for a random alloy's supercell (methods run: r²SCAN+rVV10, a learned potential, HSE06, r²SCAN+rVV10+SOC) used 18 vCPU-hours.", "A calculation may also rest on runs that weren't added for it.", "Its runs, timed or not, include those on its pure end members."]}}